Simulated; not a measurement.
{"material": "amorphous SiO₂/largely crystalline HfO₂ with an oxide layer of 50% V and 50% W", "family": "dipole layers between amorphous silica and largely crystalline hafnia", "design": {"dopant": "V", "codopant": "W", "share": 50}, "added_cations_1e14_per_cm2": {"V": 3.63, "W": 3.63}, "method": "Learned potentials made this structure. NEP89 quenched the two films, and PET-MAD relaxed them, and then, with every mass set to 25 u, melted the middle of the stack at 5000 K, held it at 3200 K for 4.5 ps, cooled it to 1400 K in 9 ps and then to 100 K, and relaxed it. r²SCAN at 500 eV (PAW, Γ point, dipole correction) then relaxed it for up to 12 steps, towards 0.12 eV/Å. Atoms tagged 0 stayed where the potentials put them, and those tagged 2 moved as one body. The undoped stacks' and crystalline oxides' values were calculated beforehand in the DFT code, with the same PAW files. A threshold shift is the vacuum step of a blank, which is the same stack with a layer of HfO₂, less this stack's. Each film's order is measured by the strongest Bragg peak of its outermost 12 cations, which is 1 in a perfect crystal. With only that many atoms, even a glass has a sizeable peak by chance. They are mostly atoms that are held during the melt, so either film can be less ordered nearer the layer. A cell counts only if a chain of bonds to oxygen joins the silica to the hafnia. By our own rule, a bond is within 1.25 times the sum of two covalent radii, or 3.1 Å for Ag, Cd, Hg, Tl, Pb, Bi and Po. This test wasn't applied to the blank's cells, or to those of the check against measurements.", "check_against_measurements": "This method missed its check: for six elements, differences between mean shifts were 0.32 V off, where 0.25 was allowed and predicting no change gives 0.44. That supports a large change's direction, and not its size. The other quantities are unchecked. No measured shift was compared for V. No measured shift was compared for W.", "limits": "There is no silicon channel, gate metal or fixed charge, and the layer was put at the interface by hand. The potentials have no explicit long-range electrostatics. PET-MAD's energies favour large dipoles more than r²SCAN's do, so it probably exaggerates differences between layers. The slab's free faces can set its gap. The melt's height is fixed by an assumed volume for each oxide, which the added thickness mostly repeats.", "zero_of_the_shifts": "The blank only adds HfO₂ to HfO₂, which should shift nothing, yet its vacuum step lies 0.26 ± 0.05 V from that of the stack with no layer, for an unknown cause. So the zero of these shifts is unsure by about that much, and those from the blank were mostly more negative than the measured ones. This layer's mean shift is negative from the blank and positive from the stack with no layer, so the calculation doesn't show which way it moves a threshold.", "threshold_shift_of_all_cells_V": {"mean": -0.227, "standard_error": 0.069, "cells": 107, "mean_from_the_stack_with_no_layer": 0.031}, "r2SCAN": {"vacuum_step_hafnia_less_silica_eV": -1.277, "slab_gap_eV": 2.826, "highest_filled_state_shares": {"O": 0.96, "Si": 0.0, "Hf": 0.03, "W": 0.01, "V": 0.0}, "lowest_empty_state_shares": {"O": 0.26, "Si": 0.01, "Hf": 0.01, "W": 0.02, "V": 0.7}, "threshold_shift_V": -0.564, "largest_force_left_eV_per_angstrom": 0.762, "dopants": {"V": {"effective_coordination_number": 3.6, "oxygen_bond_angstrom": 1.7, "share_of_its_oxygens_on_Si": 0.4, "share_of_its_oxygens_on_Hf": 0.2}, "W": {"effective_coordination_number": 4.37, "oxygen_bond_angstrom": 1.827, "share_of_its_oxygens_on_Si": 0.24, "share_of_its_oxygens_on_Hf": 0.29}}, "strongest_Bragg_peak_of_the_outermost": {"Hf": 1.0, "Si": 0.47}, "fewest_bonds_to_cut_to_part_the_films": 6, "Si_O_Si_bridges": 43, "oxygens_on_one_Si": 10, "O_O_bonds": 0}, "structure_from_the_learned_potentials": {"cell_angstrom": [10.5, 10.5, 31.0], "elements": "O Si O Si O O Si Si O Si O Si O O O O Si O O O O Si Si O O O Si O O O O O Si O O O O Si O O O O Si O O Si Si Si O O O Si O O Si O O O O O O Si Si O O O O O Si Si Si Si O Hf O O Hf O O O Hf Hf O O O Hf O Hf O Hf O O Hf O O O O Hf O O O O O Hf Hf O O Hf Hf O O Hf Hf O Hf O O Hf O O O O O O O O Hf O Hf O Hf O O O O O O Hf O O O Hf Hf Hf O O O O O O W O O W V O O V O V W O O O O V O W O O O O O O", "tags": "001110000111110001010111100110010101011101101011111100110110000000000011112222222112121111212222121111112121222222222121111222211122121211112111111111111111111111111111111111", "positions_angstrom": [[10.264, 2.8, 5.682], [2.263, 7.018, 7.226], [0.925, 3.451, 15.004], [6.926, 0.253, 12.137], [4.071, 8.865, 10.173], [3.798, 2.827, 8.471], [10.419, 5.594, 7.722], [8.931, 3.667, 6.191], [3.517, 6.931, 6.223], [5.709, 5.998, 13.852], [6.153, 2.995, 9.797], [4.553, 2.652, 9.893], [7.731, 4.283, 11.609], [4.371, 1.075, 10.315], [2.628, 7.058, 8.807], [5.298, 7.05, 8.047], [6.586, 6.3, 8.639], [8.39, 10.182, 12.314], [7.691, 7.498, 8.704], [8.768, 6.602, 10.899], [1.378, 5.684, 7.043], [9.937, 10.258, 12.684], [4.736, 7.986, 15.982], [8.86, 2.513, 10.067], [0.376, 0.107, 11.395], [4.754, 1.205, 6.53], [3.985, 2.627, 6.867], [6.299, 9.88, 10.957], [10.063, 0.868, 13.873], [5.816, 10.239, 8.501], [1.142, 0.468, 6.312], [5.151, 9.561, 15.912], [9.658, 3.0, 8.752], [0.672, 8.394, 18.047], [2.437, 2.69, 6.319], [2.39, 4.58, 12.883], [10.167, 6.987, 8.498], [7.424, 5.857, 11.444], [3.805, 3.71, 10.864], [5.961, 0.1, 13.43], [7.506, 3.908, 5.405], [1.582, 8.385, 10.78], [5.067, 10.128, 9.972], [3.308, 9.922, 7.622], [4.868, 5.138, 12.775], [5.055, 7.336, 6.46], [0.56, 9.502, 10.199], [9.05, 7.495, 9.568], [6.34, 5.914, 10.202], [7.04, 1.828, 11.885], [9.551, 8.938, 10.024], [3.583, 4.974, 11.849], [1.452, 8.335, 6.718], [1.031, 9.946, 8.719], [2.947, 7.691, 10.245], [0.769, 0.509, 18.573], [5.306, 8.948, 6.236], [3.303, 6.414, 11.165], [6.944, 6.49, 12.867], [5.923, 6.235, 5.594], [10.247, 4.506, 8.904], [1.723, 9.815, 7.297], [6.281, 4.722, 6.166], [6.855, 5.044, 7.655], [4.933, 3.802, 6.238], [8.547, 2.899, 7.574], [9.44, 5.187, 6.501], [0.447, 2.175, 8.167], [0.943, 2.064, 6.597], [4.836, 10.209, 7.195], [9.425, 0.803, 15.365], [7.448, 2.924, 10.796], [6.336, 4.628, 17.511], [0.573, 9.312, 20.035], [0.71, 6.355, 25.532], [0.705, 8.797, 25.594], [9.459, 2.409, 25.171], [2.456, 6.404, 23.573], [4.205, 6.354, 25.53], [2.457, 1.157, 23.589], [2.456, 7.65, 25.162], [4.382, 3.894, 19.671], [9.336, 10.493, 20.045], [9.456, 9.129, 23.78], [5.944, 7.79, 19.64], [5.959, 2.409, 25.171], [2.581, 4.64, 20.318], [5.969, 1.315, 21.391], [7.642, 7.775, 21.66], [2.538, 6.39, 21.427], [5.953, 6.408, 23.573], [9.363, 2.799, 19.878], [0.709, 4.991, 24.055], [2.457, 3.875, 23.774], [7.708, 8.797, 25.595], [0.707, 3.553, 25.59], [7.63, 10.479, 21.875], [9.456, 7.653, 25.164], [7.739, 2.491, 21.838], [4.226, 7.778, 21.721], [7.98, 6.482, 18.264], [5.858, 7.25, 16.906], [3.976, 2.349, 20.977], [9.544, 6.707, 21.472], [4.207, 10.243, 24.072], [2.558, 10.18, 20.108], [9.46, 6.405, 23.577], [0.558, 4.131, 20.035], [7.708, 10.245, 24.074], [5.958, 3.879, 23.776], [7.708, 1.111, 25.548], [2.457, 2.406, 25.172], [0.707, 10.243, 24.072], [9.461, 3.875, 23.772], [7.71, 4.991, 24.053], [0.71, 1.11, 25.548], [4.205, 8.795, 25.592], [9.496, 1.407, 21.429], [4.208, 1.109, 25.547], [1.03, 5.873, 18.781], [4.342, 5.253, 21.934], [9.34, 5.258, 20.117], [0.645, 10.486, 21.897], [5.958, 9.133, 23.784], [7.71, 3.554, 25.586], [5.958, 1.161, 23.589], [5.956, 7.651, 25.162], [10.156, 10.009, 16.049], [7.718, 9.18, 20.174], [9.438, 8.055, 20.01], [4.207, 4.991, 24.055], [2.456, 9.13, 23.781], [7.612, 5.236, 21.969], [9.458, 1.156, 23.591], [6.155, 2.737, 19.901], [7.705, 6.356, 25.526], [8.357, 9.087, 17.914], [2.452, 1.16, 21.508], [0.694, 5.279, 21.901], [4.286, 10.484, 21.955], [4.206, 3.552, 25.588], [7.742, 3.906, 20.418], [4.275, 9.115, 20.275], [5.948, 6.588, 21.504], [7.825, 0.729, 15.446], [0.942, 7.759, 21.4], [6.068, 4.98, 15.036], [9.863, 1.983, 16.382], [0.909, 2.46, 21.272], [3.353, 7.935, 16.815], [2.376, 6.656, 17.904], [1.784, 5.867, 16.256], [10.195, 8.73, 13.184], [1.875, 4.806, 14.685], [0.268, 7.661, 14.447], [1.646, 8.275, 14.872], [4.822, 7.227, 14.523], [6.424, 6.304, 18.247], [2.286, 1.336, 16.393], [9.742, 8.669, 17.097], [5.134, 3.79, 16.299], [4.222, 3.162, 17.819], [9.648, 7.431, 15.889], [7.368, 8.733, 14.715], [2.886, 7.617, 19.55], [6.566, 10.061, 14.977], [6.022, 5.274, 19.89], [0.952, 1.765, 17.364], [1.288, 3.265, 18.286], [5.695, 2.306, 15.709], [0.568, 6.021, 13.944], [3.558, 4.248, 15.336], [5.918, 10.35, 19.946], [3.763, 5.607, 18.173]]}, "structure_after_r2SCAN": {"cell_angstrom": [10.5, 10.5, 31.0], "elements": "O Si O Si O O Si Si O Si O Si O O O O Si O O O O Si Si O O O Si O O O O O Si O O O O Si O O O O Si O O Si Si Si O O O Si O O Si O O O O O O Si Si O O O O O Si Si Si Si O Hf O O Hf O O O Hf Hf O O O Hf O Hf O Hf O O Hf O O O O Hf O O O O O Hf Hf O O Hf Hf O O Hf Hf O Hf O O Hf O O O O O O O O Hf O Hf O Hf O O O O O O Hf O O O Hf Hf Hf O O O O O O W O O W V O O V O V W O O O O V O W O O O O O O", "tags": "001110000111110001010111100110010101011101101011111100110110000000000011112222222112121111212222121111112121222222222121111222211122121211112111111111111111111111111111111111", "positions_angstrom": [[10.264, 2.8, 5.682], [2.263, 7.018, 7.226], [1.007, 3.568, 14.962], [7.107, 0.174, 12.217], [4.165, 8.802, 10.203], [3.798, 2.827, 8.471], [10.419, 5.594, 7.722], [8.931, 3.667, 6.191], [3.517, 6.931, 6.223], [5.905, 5.968, 13.906], [6.279, 2.813, 9.694], [4.661, 2.596, 9.84], [7.736, 4.198, 11.54], [4.417, 1.042, 10.316], [2.628, 7.058, 8.807], [5.298, 7.05, 8.047], [6.586, 6.3, 8.639], [8.612, 10.169, 12.35], [7.691, 7.498, 8.704], [8.815, 6.534, 10.845], [1.378, 5.684, 7.043], [10.168, 10.219, 12.72], [5.478, 7.849, 16.225], [8.934, 2.438, 10.068], [0.506, 0.114, 11.377], [4.754, 1.205, 6.53], [3.985, 2.627, 6.867], [6.369, 9.867, 11.034], [10.383, 0.741, 13.97], [5.816, 10.239, 8.501], [1.142, 0.468, 6.312], [5.897, 9.432, 16.243], [9.658, 3.0, 8.752], [1.468, 7.915, 17.898], [2.437, 2.69, 6.319], [2.571, 4.18, 12.75], [10.167, 6.987, 8.498], [7.491, 5.777, 11.393], [4.159, 3.762, 10.836], [6.338, -0.016, 13.623], [7.506, 3.908, 5.405], [1.648, 8.377, 10.773], [5.144, 10.093, 10.013], [3.308, 9.922, 7.622], [4.757, 5.37, 12.951], [5.055, 7.336, 6.46], [0.608, 9.483, 10.201], [9.063, 7.496, 9.561], [6.359, 5.889, 10.199], [7.129, 1.748, 11.907], [9.589, 8.918, 10.062], [3.7, 4.94, 11.832], [1.452, 8.335, 6.718], [1.031, 9.946, 8.719], [2.996, 7.659, 10.246], [1.846, -0.042, 18.498], [5.306, 8.948, 6.236], [3.289, 6.333, 11.128], [7.079, 6.365, 12.841], [5.923, 6.235, 5.594], [10.247, 4.506, 8.904], [1.723, 9.815, 7.297], [6.281, 4.722, 6.166], [6.855, 5.044, 7.655], [4.933, 3.802, 6.238], [8.547, 2.899, 7.574], [9.44, 5.187, 6.501], [0.447, 2.175, 8.167], [0.943, 2.064, 6.597], [4.836, 10.209, 7.195], [9.95, 0.652, 15.53], [7.507, 2.806, 10.772], [7.043, 4.298, 17.208], [1.603, 8.703, 19.936], [1.774, 5.669, 25.439], [1.768, 8.11, 25.501], [10.523, 1.722, 25.078], [3.519, 5.718, 23.48], [5.269, 5.667, 25.438], [3.52, 0.47, 23.496], [3.519, 6.964, 25.07], [5.449, 3.271, 19.879], [10.38, 9.877, 19.957], [10.52, 8.443, 23.688], [6.994, 7.155, 19.63], [7.022, 1.722, 25.078], [3.615, 4.077, 20.141], [7.037, 0.634, 21.328], [8.706, 7.089, 21.606], [3.549, 5.8, 21.29], [7.017, 5.722, 23.48], [10.438, 2.169, 19.781], [1.772, 4.305, 23.962], [3.52, 3.188, 23.681], [8.771, 8.11, 25.503], [1.771, 2.867, 25.497], [8.689, 9.806, 21.812], [10.52, 6.966, 25.071], [8.82, 1.819, 21.729], [5.267, 7.076, 21.645], [8.91, 5.887, 18.001], [6.635, 6.996, 16.983], [5.063, 1.698, 21.072], [10.595, 6.066, 21.379], [5.27, 9.557, 23.979], [3.599, 9.531, 20.032], [10.523, 5.718, 23.484], [1.589, 3.546, 19.921], [8.772, 9.558, 23.981], [7.022, 3.193, 23.683], [8.772, 0.425, 25.456], [3.521, 1.72, 25.079], [1.77, 9.557, 23.979], [10.524, 3.188, 23.679], [8.774, 4.304, 23.96], [1.774, 0.423, 25.455], [5.268, 8.109, 25.499], [10.583, 0.782, 21.338], [5.272, 0.423, 25.454], [1.991, 5.405, 18.816], [5.436, 4.514, 21.769], [10.343, 4.641, 20.001], [1.698, 9.847, 21.807], [7.022, 8.447, 23.691], [8.774, 2.867, 25.493], [7.021, 0.474, 23.496], [7.02, 6.965, 25.07], [10.717, 9.829, 16.149], [8.746, 8.533, 20.137], [10.477, 7.438, 19.943], [5.27, 4.304, 23.962], [3.519, 8.443, 23.688], [8.639, 4.534, 21.87], [10.521, 0.469, 23.498], [7.188, 2.076, 19.852], [8.769, 5.67, 25.434], [9.144, 8.539, 17.945], [3.497, 0.488, 21.432], [1.738, 4.631, 21.793], [5.332, 9.788, 21.872], [5.27, 2.866, 25.495], [8.798, 3.243, 20.305], [5.307, 8.443, 20.205], [7.022, 5.918, 21.404], [8.356, 0.678, 15.725], [1.968, 7.137, 21.34], [6.225, 4.817, 14.97], [10.591, 1.744, 16.537], [2.002, 1.825, 21.135], [4.087, 7.831, 17.046], [3.108, 6.283, 17.712], [2.326, 5.819, 16.083], [10.56, 8.704, 13.163], [2.294, 4.594, 14.574], [0.907, 7.659, 14.303], [2.208, 8.395, 14.804], [5.361, 7.28, 14.7], [7.342, 5.796, 18.085], [2.88, 0.982, 16.051], [10.502, 8.316, 17.03], [5.516, 3.554, 16.279], [5.058, 2.834, 17.925], [10.303, 7.233, 15.714], [7.982, 8.762, 14.792], [3.889, 6.972, 19.493], [7.117, 10.034, 15.139], [7.086, 4.646, 19.72], [1.75, 1.256, 17.302], [2.24, 2.757, 18.137], [6.033, 2.117, 15.552], [1.366, 6.108, 13.713], [3.793, 3.786, 15.345], [6.953, 9.704, 19.886], [4.474, 5.228, 17.486]]}, "notes_on_the_results": {"note": "This is one small cell. Its step scatters from cell to cell by 0.6 to 1.2 V, depending on the layer, so only the mean of many is a prediction. A state's shares are as the DFT code divides it among the atoms, and another division would give other shares. In 26 of the 107 cells in the mean, cutting 3 bonds or fewer would part the two films. The other 81 have a mean shift of −0.27 ± 0.08 V."}, "run_times": ["melt and quench of 2 cells with the learned potential PET-MAD, 64 runs (174 atoms): 2,150 to 5,982 s each on 4 vCPUs (AMD EPYC, Intel Xeon).", "r²SCAN relaxation, 128 runs (174 atoms): 134 to 1,128 s each on 16 vCPUs (AMD EPYC, Intel Xeon).", "HSE06 single point (174 atoms): 727 s on 16 vCPUs (AMD EPYC)."]}